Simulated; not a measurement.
{"formula": "Ca2TaMoO6", "space_group": "C2/m", "property": "electronic permittivity and Born charges", "method": {"name": "HSE06 perturbation theory, with the ions held, on the structure from r²SCAN+U (U = 2.7 eV on Mo), in its magnetic order and averaged over that order's domains", "program": "dft", "known_error": "In our tests of HSE06 on 15 magnetic insulators, beside four in which it gave no value or didn't finish, the electronic permittivity was typically 6% from the measured one, and no crystal's mean error was much over 10%, except in two compounds of Eu, whose values were 20 and 51% too high, but no tested crystal had a moment on a 4d or 5d metal."}, "notes": ["The indices and the reflectance, at normal incidence, hold well below the gap and above the vibrations, and the polarisability is by Clausius and Mossotti's relation. A single permittivity is a mean over directions, and the single index and the reflectance follow from the mean electronic permittivity. The principal indices are listed lowest first, and the birefringence is their spread.", "Tensors have x along a and y in the plane of a and b, and a Born tensor is that of the atom at its site's listed position, with a row for each direction of the field. An element's sites are numbered in the structure's order.", "The structure's stability wasn't tested in HSE06.", "The values leave out spin–orbit coupling.", "The remaining notes are on the crystal's structure and ground state.", "The gap in r²SCAN+U may be too narrow, but a U on Mo or W can also open a gap in a crystal that is really a metal.", "r²SCAN+U can choose the wrong magnetic order, or give one to a crystal that really has none."], "values": {"electronic_permittivity": 4.82, "refractive_index": 2.19, "principal_refractive_indices": [2.168, 2.206, 2.21], "birefringence": 0.041, "reflectance_below_the_gap": 0.14, "electronic_polarisability_Å3_per_formula_unit": 16.6, "electronic_permittivity_tensor": [[4.73, 0, -0.06], [0, 4.88, 0], [-0.06, 0, 4.83]], "born_charges_e": [{"site": "Ca", "mean": 2.51, "tensor": [[2.46, 0, -0.05], [0, 2.53, 0], [-0.13, 0, 2.55]]}, {"site": "Ta", "mean": 7.35, "tensor": [[7.6, 0, 0.99], [0, 7.3, 0], [-1.06, 0, 7.15]]}, {"site": "Mo", "mean": 3.41, "tensor": [[3.45, 0, -0.06], [0, 3.21, 0], [0.23, 0, 3.58]]}, {"site": "O1", "mean": -2.64, "tensor": [[-3.31, 0, -1.51], [0, -1.47, 0], [-1.18, 0, -3.15]]}, {"site": "O2", "mean": -2.63, "tensor": [[-2.33, -0.92, 0.55], [-1.15, -3.16, 1.07], [0.86, 1.12, -2.38]]}]}, "structure": {"cell": {"a": 9.623, "b": 5.62, "c": 5.602, "beta": 125.07}, "sites": [["Ca", "4i", 0.2506, 0, 0.7721], ["Ta", "2a", 0, 0, 0], ["Mo", "2d", 0, 0.5, 0.5], ["O", "4i", 0.2396, 0, 0.3476], ["O", "8j", 0.0605, 0.2446, 0.8203]], "relaxed_in": "r²SCAN+U (U = 2.7 eV on Mo)", "starting_structure": "a calculated one from the Alexandria database"}, "ground_state": {"method": "r²SCAN+U", "program": "dft", "energy_above_hull_meV_per_atom": 0, "magnetic_order": "antiferromagnetic"}, "run_times": {"this_property": ["HSE06 single point (20 atoms, 24 k-points, spin-polarised): 20 s on 16 vCPUs (AMD EPYC).", "HSE06 DFPT permittivity and Born charges with their ground state (20 atoms, 24 k-points, further k-points of its own for the field's response, spin-polarised): 5.3 min on 32 vCPUs (AMD EPYC).", "Together these used 2.9 vCPU-hours."]}}